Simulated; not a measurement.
{"formula": "SrPdIn2", "space_group": "Cmcm", "property": "dilute substitutional solute", "of": {"solute": "Cu"}, "method": {"name": "r²SCAN supercell, relaxed in a fixed cell and corrected for its strain", "program": "dft", "known_error": "In pure non-magnetic metals, plain r²SCAN missed 22 measured heats of solution by 0.13 eV on average and up to 0.5, 32 changes of volume by 0.6 Å³ and up to 3.8, with transition metals' the worst, and 18 bindings with a vacancy by 0.07 eV and up to 0.2, and all three heats at saturation were 0.3 to 0.7 eV too high; no compound was checked."}, "notes": ["One atom of Cu took the place of one of Pd or In or Sr in a supercell of 48 atoms that repeats every 11.0 Å, and the atoms were relaxed in the fixed cell. Each of three unlike sites was calculated."], "caution": "Some of these results are doubtful; see the notes after them.", "structure": {"cell": {"a": 4.53, "b": 11.004, "c": 7.934}, "sites": [["Sr", "4c", 0, 0.0592, 0.25], ["Pd", "4c", 0, 0.78, 0.25], ["In", "8f", 0, 0.3461, 0.0548]], "relaxed_in": "r²SCAN", "starting_structure": "a calculated one from the Materials Project"}, "values": {"replaces": "Pd", "heat_of_solution_from_its_element_eV": 0.33, "chemical_potential_of_the_replaced_atom_for_that_heat_from_its_element_eV": -0.93, "heat_of_solution_at_saturation_eV": 0.33, "change_of_volume_Å3_per_solute_atom": -0.7}, "ground_state": {"method": "r²SCAN", "program": "dft", "energy_above_hull_meV_per_atom": 0, "magnetic_order": "none"}, "notes_on_the_results": {"notes": ["Its heat of solution on Pd is 0.33 eV, counted from fcc Cu (space group Fm-3m). That is for the growth of the host that favours the solute most, with a chemical potential, counted from the element at 0 K, of −0.93 eV for Pd, in equilibrium with solid SrIn₂ from the Materials Project. The heat would be 0.45 eV on In and 1.36 eV on Sr, in the growth that favours each. So those differences needn't be site preferences. The Cu prefers the site of Pd to that of In by 0.44 eV where the host is grown poorest in Pd or Sr, and the site of Pd to that of In by 0.12 eV where it is poorest in In. None of the compounds of Cu that were calculated would form first in that growth, so the heat at saturation is the same. The higher the heat at saturation, the less dissolves.", "With the Cu on Pd, relaxing moves the nearest atoms: 6 In by 0.03 Å inwards; 3 Sr by 0.03 Å outwards. The Cu ends 0.05 Å off the site, and as nearest neighbours has 6 In at 2.73 to 2.82 Å and 3 Sr at 3.13 to 3.32 Å. By the cell's stress and the host's bulk modulus, each atom of Cu would shrink the crystal by 0.7 Å³, or 3% of a mean atom's volume. The Cu has next to no moment.", "On In the Cu would change the volume by −3.9 Å³, ends 0.54 Å off the site, and has 3 Pd at 2.69 to 2.72 Å, 3 In at 2.86 to 2.89 Å and 1 Sr at 3.04 Å. On Sr it would change the volume by −8.7 Å³, ends 1.43 Å off the site, and has 4 In at 2.72 to 2.83 Å, 2 Pd at 2.73 to 2.91 Å and 1 Sr at 3.22 Å.", "No site between the atoms was calculated. Each cell was relaxed again after the Cu had been pushed 0.3 Å off its place, so that no symmetry could hold it. That lowered the cell's energy by 0.39 eV for the lone Cu on Sr, and the results above are for that form. A lower form may still have been missed. Zero-point motion and the entropy of vibrations are left out."]}, "run_times": {"this_property": ["Choice of a supercell: 3 s on 16 vCPUs (AMD EPYC).", "r²SCAN single point, 11 runs: from 27 s (8 atoms, 864 k-points) to 6.1 min (48 atoms, 144 k-points) on 16 vCPUs (AMD EPYC), summing to 19 min.", "r²SCAN relaxation in a fixed cell, 10 runs (48 atoms, 16 k-points): from 31 s (4 steps) to 94 s (8 steps) on 16 vCPUs (AMD EPYC), summing to 8.8 min.", "Together these used 7.3 vCPU-hours.", "Its runs, timed or not, include those on the perfect crystal, but not any shared ones behind its elements' energies and its competing phases."]}}